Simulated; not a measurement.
{"formula": "CuSCN", "space_group": "P6_3mc", "property": "point defect", "of": {"defect": "Cu vacancy"}, "method": {"name": "HSE06 supercell at one k-point, with the atoms held where r²SCAN left them after a search in PBEsol, and corrected for its size", "program": "VASP 6.6.1, with our DFT code for the band gap and the permittivities, and pydefect 0.10.1 for the correction", "known_error": "This sort of defect wasn't checked systematically, but donors' levels deeper than 0.1 eV were 0.3 eV from measured ones on average, and anion vacancies' 0.5 eV."}, "notes": ["Charges from +1 to −1 were calculated, in a supercell of 56 atoms whose images lie 10.0 Å apart. There, at one mean-value k-point, away from Γ, VASP relaxed four defect structures with PBEsol, and then, with r²SCAN, the best at each charge that the defect held. A relaxation stops, often at its first step in the second functional, once it is predicted to gain under 4 meV more in the first or 8 meV in the second, and that gain is counted. One that runs out of steps may have up to 50 meV left. The size correction (after Kumagai and Oba) uses a static permittivity of 4.8 to 6.4 by axis.", "The remaining notes are on the crystal's structure and ground state.", "r²SCAN puts Cu's and Ag's filled d levels too high, so such a compound's gap is typically 0.6 to 1.1 eV too narrow, and can close."], "caution": "Some of these results are doubtful; see the notes after them.", "structure": {"cell": {"a": 3.789, "c": 10.915}, "sites": [["Cu", "2b", "1/3", "2/3", 0], ["C", "2b", "1/3", "2/3", 0.2793], ["N", "2b", "1/3", "2/3", 0.1726], ["S", "2b", "1/3", "2/3", 0.4315]], "relaxed_in": "r²SCAN", "starting_structure": "a calculated one from the Materials Project"}, "values": {"host_band_gap_eV": 3.2, "stable_charges": [0, -1], "transition_levels": [{"charges": "0/-1", "above_valence_band_eV": null, "below_conduction_band_eV": null}]}, "ground_state": {"method": "r²SCAN", "program": "our DFT code", "energy_above_hull_meV_per_atom": 286, "magnetic_order": "none"}, "notes_on_the_results": {"notes": ["VASP then ran HSE06 on two of the defect's structures and on the perfect cell, with the atoms held. Those are the states that were stable in r²SCAN or might become so, and the hybrid hasn't tested any other charge. The valence-band top is the perfect cell's highest level, moved by r²SCAN's step from its k-point to the true top, and the gap of 3.2 eV is HSE06's by our DFT code.", "A carrier is widely spread in the hybrid. In so small a cell its exchange with itself and the size correction then make its level too deep, so that isn't settled. In our tests such acceptors came out 0.15 to 0.35 eV deeper than measured.", "As the Fermi level rises through the gap, the defect's charge goes from 0 to −1. (0/−1) isn't settled, and came out 0.09 eV above the valence-band top and 3.11 eV below the conduction-band bottom. No positive state was found to be stable in the gap.", "Counting from the valence-band top, the study from r²SCAN's energies, in the same gap, has (0/−1) not settled.", "At a charge of −1, its nearest N (at first 1.88 Å away) moves about 0.05 Å outwards. At a charge of 0, with one unpaired electron, its nearest N (at first 1.88 Å away) moves about 0.05 Å outwards.", "At a charge of 0 a carrier has a wide orbital, which in so small a cell gains up to 0.14 eV too much by exchange with itself, so it may be bound that much less.", "HSE06 often makes so wide a gap too narrow, by a few tenths of an eV or, in the widest, by over 2 eV, so levels may lie further from one edge or both than is given, and one just inside the true gap may be missed."]}, "run_times": {"this_property": ["Our DFT code, r²SCAN single point (8 atoms, 108 k-points): 6 s on 4 vCPUs (Intel Xeon 6975P-C).", "Our DFT code, HSE06 single point with band energies (8 atoms, 108 k-points, bands at 2 k-points): 28 s on 16 vCPUs (AMD EPYC).", "Our DFT code, r²SCAN single point with band energies (8 atoms, 192 k-points, bands at 4 k-points): 6 s on 4 vCPUs (Intel Xeon 6975P-C).", "Our DFT code, r²SCAN DFPT Γ-point phonons, permittivity and Born charges with their ground state (8 atoms, 147 k-points, further k-points of its own for the field's response): 1.9 min on 4 vCPUs (Intel Xeon Platinum 8259CL).", "pydefect, finite-size charge corrections, 4 runs: 2 to 3 s each on 4 vCPUs, summing to 9 s.", "Its runs, timed or not, include those on the perfect crystal, and the semilocal search for the defect's structures."]}}